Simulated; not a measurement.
{"formula": "Sb8Se3S9", "space_group": "P-1", "property": "self-trapping of a carrier as a small polaron", "of": {"carrier": "electron"}, "method": {"name": "r²SCAN+rVV10 supercell at one k-point, searched from several distortions in PBEsol, with the carrier's self-interaction avoided by taking its energy from an orbital of the distorted, neutral cell and its forces from a run with a twentieth of it, and corrected for the cell's size", "program": "VASP 6.6.1, with our DFT code for the permittivities, and pydefect 0.10.1 for the correction", "known_error": "In 34 cases in oxides and halides, of which only three were free holes, it agreed with measurement on whether a carrier traps itself."}, "notes": ["A starting distortion around a single atom was calculated for Sb, and for no other element. A lower state may have been missed, since the starting structures covered three of the eight sites of Sb.", "Only a few of the crystal's bonds and sites were distorted, so a trap elsewhere isn't ruled out.", "The values leave out spin–orbit coupling.", "The remaining notes are on the crystal's structure and ground state.", "The gap in r²SCAN+rVV10 is typically 20 to 30% too narrow, by our tests."], "structure": {"cell": {"a": 7.746, "b": 11.295, "c": 12.222, "alpha": 90.31, "beta": 108.35, "gamma": 90}, "sites": [["Sb", "2i", 0.0511, 0.4671, 0.3536], ["Sb", "2i", 0.113, 0.3342, 0.9701], ["Sb", "2i", 0.1396, 0.8228, 0.5312], ["Sb", "2i", 0.2049, 0.96, 0.1508], ["Sb", "2i", 0.3083, 0.0334, 0.8532], ["Sb", "2i", 0.3606, 0.168, 0.473], ["Sb", "2i", 0.3928, 0.6721, 0.0293], ["Sb", "2i", 0.4448, 0.5336, 0.6462], ["Se", "2i", 0.0186, 0.1958, 0.7832], ["Se", "2i", 0.0961, 0.8691, 0.944], ["Se", "2i", 0.2711, 0.3048, 0.2863], ["S", "2i", 0.0633, 0.0613, 0.3783], ["S", "2i", 0.1461, 0.3757, 0.5458], ["S", "2i", 0.187, 0.5591, 0.1204], ["S", "2i", 0.2284, 0.6893, 0.7044], ["S", "2i", 0.3143, 0.4431, 0.8739], ["S", "2i", 0.3492, 0.6203, 0.4515], ["S", "2i", 0.3983, 0.1231, 0.0468], ["S", "2i", 0.4345, 0.9414, 0.6212], ["S", "2i", 0.4776, 0.8063, 0.2051]], "relaxed_in": "r²SCAN+rVV10", "starting_structure": "an ordered model of a disordered alloy, made by putting other elements into a structure from the Materials Project or the Crystallography Open Database and relaxing it with the learned potential PET-OMat"}, "values": {"trapping_energy_eV": 0.0}, "ground_state": {"method": "r²SCAN+rVV10", "program": "our DFT code", "energy_above_hull_meV_per_atom": 4, "magnetic_order": "none"}, "notes_on_the_results": {"notes": ["The supercell has 80 atoms, and its images lie 12.2 Å apart. In that cell, at one mean-value k-point, away from Γ, VASP relaxed five starting distortions with PBEsol, in which none bound the electron, and then the likeliest of them with r²SCAN+rVV10. In r²SCAN+rVV10, at that k-point, the undistorted cell's lowest empty orbital is 66% on Sb, 23% on S and 11% on Se, counting only what lies within spheres about the atoms, which would miss much of it if it is s-like.", "No self-trapped electron was found. Held on and around one Sb (one with 2 S and 1 Se neighbours), it costs 0.29 eV more than a free electron at the conduction-band bottom, and is on the verge of spreading out. So the trapping energy is given as 0. A large polaron, wider than the cell, isn't ruled out."]}, "run_times": {"this_property": ["Our DFT code, r²SCAN single point, 2 runs (40 atoms): 12 s (12 k-points) and 31 s (45 k-points) on 16 vCPUs (AMD EPYC).", "Our DFT code, r²SCAN single point with band energies, 5 runs (40 atoms, 12 k-points): from 18 s (bands at 15 k-points) to 62 s (bands at 69 k-points) on 16 vCPUs (AMD EPYC), summing to 3.3 min.", "Our DFT code, r²SCAN DFPT Γ-point phonons, permittivity and Born charges with their ground state (40 atoms, 24 k-points, further k-points of its own for the field's response): 13 min on 16 vCPUs (AMD EPYC).", "Our DFT code, r²SCAN DFPT Γ-point phonons with their ground state (40 atoms, 90 k-points): 33 min on 16 vCPUs (AMD EPYC).", "pydefect, finite-size charge corrections: 12 s on 4 vCPUs (AMD EPYC)."]}}